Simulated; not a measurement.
{"formula": "V2W3Mo2", "space_group": "C2/m", "property": "optical response and colour of a metal", "method": {"name": "r²SCAN", "program": "dft", "known_error": "In our tests on 21 metals, its reflectance near 633 nm missed the measured one by 4 percentage points in the median, but by 19 to 28 in copper, TiN and AuAl₂, and in an earlier test by 38 in VN."}, "notes": ["The spectrum is that of independent particles, without local fields or spin–orbit coupling. The free electrons' damping isn't calculated, but taken as 0.1 eV. The transitions between bands are smeared by 0.1 eV, and their lifetimes, which would smooth peaks and dips, are left out.", "A reflectance is a flat surface's at normal incidence, and the colour is that of its mirror reflection in daylight. They and ε are means over polarisations. The film is free-standing and has that mean ε, and the sunlight is AM1.5G. The sphere is far smaller than the wavelength, and a value for a range is a mean over photon energy.", "The lowest plasmon is taken as the first energy at which ε₁ rises through zero with an ε₂ under 2, or under 5 if that zero is sharp. The strongest peak of energy loss can lie far higher. Over 8 eV ε₁ often grazes zero, so the plasmon can be many eV wide, and another zero could have counted. Its energy hasn't been tested against measurement."], "structure": {"cell": {"a": 9.306, "b": 4.411, "c": 5.156, "beta": 95.67}, "sites": [["V", "4i", 0.2857, 0, 0.1385], ["W", "2a", 0, 0, 0], ["W", "4i", 0.1455, 0, 0.5729], ["Mo", "4i", 0.4281, 0, 0.7153]], "relaxed_in": "r²SCAN", "starting_structure": "a calculated one from the Alexandria database"}, "values": {"unscreened_plasma_energy_of_free_electrons_eV": 6.46, "least_unscreened_plasma_energy_over_polarisations_eV": 5.98, "polarisation_of_plasmon_and_onset": "in the direction in which the crystal conducts best", "lowest_plasmon_eV": 10.89, "interband_onset_eV": null, "reflectance_percent": {"450 nm": 56, "550 nm": 56, "633 nm": 58, "650 nm": 59}, "permittivity_at_633_nm": {"ε1": -0.73, "ε2": 26}, "interband_ε2": {"0.5 eV": 61, "0.75 eV": 47, "1 eV": 41, "1.25 eV": 37, "1.5 eV": 32, "2 eV": 25, "3 eV": 21, "5 eV": 22}, "plasmonic_quality_−ε1/ε2_at_633_nm": 0.03, "colour_CIELAB": {"L*": 80, "a*": 1, "b*": 0, "C*": 2}, "sunlight_absorbed_by_an_opaque_piece_percent": 36, "daylight_through_a_10_nm_film_percent": 17, "width_of_hyperbolic_range_eV": 0.0, "absorption_of_a_small_sphere_in_water_um2_per_um3": {"400 to 700 nm": 11, "700 to 1350 nm": 4.0}, "mean_interband_ε2_from_800_to_2500_nm": 42}, "ground_state": {"method": "r²SCAN", "program": "dft", "energy_above_hull_meV_per_atom": 15, "magnetic_order": "none"}, "notes_on_the_results": {"notes": ["The free electrons' plasma energy is 6.46 eV (6.8 along b, 6.6 at 36° from c and 6.0 at 42° from a). The plasmon is given for light polarised in the direction in which the crystal conducts best. That polarisation's ε₁ first rises through zero at 1.91 eV, but with an ε₂ of 26 that is too damped to count as a plasmon. The lowest zero that is sharp, or has little loss, is the plasmon at 10.89 eV.", "For light polarised in the direction in which the crystal conducts best, the ε₂ of the transitions between bands is already over 1 at 0.3 eV, the lowest energy that is looked at, so no onset is given. A clear window, in which it stays under 1 just above the plasmon, is looked for only where the plasmon lies under 5 eV.", "At 633 nm, by axis, ε is −1.9 + 26i at 47° from a, −0.87 + 26i at 41° from c and 0.56 + 25i along b. Depending on the polarisation, the reflectance runs from 57 to 59%, a contrast of 2 points.", "The absorption of a small sphere of it in water has no strong, clear peak between 0.5 and 5 eV, but rises to 23 μm² per μm³ by 5 eV. The sphere's plasmon needs ε₁ near −3.5 and a small ε₂.", "From 2.72 eV to 3.05 eV, ε₁ is negative for one polarisation and positive for another, and that is the widest of several such stretches. But to count as hyperbolic it has to be larger in size than ε₂ in both, and no such range is 0.05 eV wide. Within that stretch it comes nearest at 2.86 eV, where ε is −0.71 + 23i at 28° from a and 0.69 + 21i at 33° from c."]}, "run_times": {"this_property": ["r²SCAN single point with independent-particle optics (7 atoms, 560 k-points, 280-point k-mesh for the optics, 118 bands, k·p interpolation between the k-points): 2.7 min on 4 vCPUs (AMD EPYC)."]}}